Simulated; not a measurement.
{"material": "amorphous SiO₂/largely crystalline HfO₂ with an oxide layer of 75% Ce and 25% Sc", "family": "dipole layers between amorphous silica and largely crystalline hafnia", "design": {"dopant": "Ce", "codopant": "Sc", "share": 25}, "added_cations_1e14_per_cm2": {"Ce": 5.44, "Sc": 1.81}, "method": "Learned potentials made this structure. NEP89 quenched the two films, and PET-MAD relaxed them, and then, with every mass set to 25 u, melted the middle of the stack at 5000 K, held it at 3200 K for 4.5 ps, cooled it to 1400 K in 9 ps and then to 100 K, and relaxed it. r²SCAN at 500 eV (PAW, Γ point, dipole correction) then relaxed it for up to 12 steps, towards 0.12 eV/Å. Atoms tagged 0 stayed where the potentials put them, and those tagged 2 moved as one body. The undoped stacks' and crystalline oxides' values were calculated beforehand in the DFT code, with the same PAW files. A threshold shift is the vacuum step of a blank, which is the same stack with a layer of HfO₂, less this stack's.", "check_against_measurements": "This method missed its check: for six elements, differences between mean shifts were 0.32 V off, where 0.25 was allowed and predicting no change gives 0.44. That supports a large change's direction, and not its size. The other quantities are unchecked. No measured shift was compared for Ce. Measured with Sc alone, in other stacks: −0.05 V for a whole film of its oxide, with fixed charge taken out (Adachi et al., ECS Transactions 11(4), 157, 2007).", "limits": "There is no silicon channel, gate metal or fixed charge, and the layer was put at the interface by hand. The potentials have no explicit long-range electrostatics. PET-MAD's energies favour large dipoles more than r²SCAN's do, so it probably exaggerates differences between layers. The slab's free faces can set its gap. The melt's height is fixed by an assumed volume for each oxide, which the added thickness mostly repeats.", "note": "This is one small glass. Its step scatters from glass to glass by 0.6 to 1.2 V, depending on the layer, so only the mean of many is a prediction. A state's shares are as the DFT code divides it among the atoms, and another division would give other shares.", "zero_of_the_shifts": "The blank only adds HfO₂ to HfO₂, which should shift nothing, yet its vacuum step lies 0.26 ± 0.05 V from that of the stack with no layer, for an unknown cause. So the zero of these shifts is unsure by about that much, and those from the blank were mostly more negative than the measured ones.", "threshold_shift_of_all_cells_V": {"mean": -0.376, "standard_error": 0.057, "cells": 125, "mean_from_the_stack_with_no_layer": -0.111}, "r2SCAN": {"vacuum_step_hafnia_less_silica_eV": -1.286, "slab_gap_eV": 1.368, "highest_filled_state_shares": {"Si": 0.0, "O": 0.95, "Hf": 0.03, "Sc": 0.0, "Ce": 0.01}, "lowest_empty_state_shares": {"Si": 0.0, "O": 0.03, "Hf": 0.0, "Sc": 0.0, "Ce": 0.97}, "threshold_shift_V": -1.019, "largest_force_left_eV_per_angstrom": 0.812, "dopants": {"Ce": {"effective_coordination_number": 5.08, "oxygen_bond_angstrom": 2.235, "share_of_its_oxygens_on_Si": 0.48, "share_of_its_oxygens_on_Hf": 0.48}, "Sc": {"effective_coordination_number": 4.06, "oxygen_bond_angstrom": 2.009, "share_of_its_oxygens_on_Si": 0.78, "share_of_its_oxygens_on_Hf": 0.22}}, "Si_O_Si_bridges": 38, "oxygens_on_one_Si": 20, "O_O_bonds": 0}, "structure_from_the_learned_potentials": {"cell_angstrom": [10.5, 10.5, 29.0], "elements": "Si O Si Si Si O O Si O O Si O O O O O Si O Si O O O O Si O Si Si O O O O Si O O O Si Si Si O O O Si Si Si Si O Si O O O O O O Si O O Si O O O O O O O O O Si O O Si O O Hf Hf O O O O Hf O Hf O O O O O O O Hf O O O O Hf Hf O O O Hf Hf O O Hf Hf O O O Hf O O O O O O O Hf Hf O Hf O O O O O O O O Hf O Hf O Hf Hf O O Hf O Hf O Hf O Hf Hf O O O Sc O Ce O Ce O O O Ce Ce O O O O O O Ce Ce O Sc O", "tags": "00010100000110000111010101100011010000111011011010101100001101001110101121222121112211121121222212212221221122112221221111221112121121122122111111111111111111111111111", "positions_angstrom": [[4.517, 4.554, 6.024], [3.075, 4.313, 6.718], [4.161, 9.939, 6.041], [7.328, 7.58, 11.938], [8.043, 7.101, 6.107], [4.537, 0.637, 9.971], [4.951, 3.144, 5.368], [3.866, 0.668, 8.522], [1.1, 3.578, 8.384], [8.564, 9.489, 8.473], [5.426, 1.963, 6.385], [7.24, 8.882, 13.001], [9.882, 8.974, 13.187], [9.339, 2.092, 8.112], [1.422, 2.11, 6.277], [8.844, 5.83, 5.51], [1.598, 0.598, 6.858], [7.601, 8.512, 10.56], [2.068, 0.899, 13.652], [9.747, 7.181, 9.666], [9.036, 8.365, 6.169], [3.011, 2.007, 16.598], [6.899, 2.22, 6.95], [6.417, 3.678, 15.101], [2.257, 0.732, 8.336], [4.914, 5.879, 11.022], [9.085, 8.613, 9.785], [7.51, 6.721, 7.604], [4.508, 1.939, 7.739], [8.569, 0.456, 6.216], [3.684, 9.778, 16.624], [2.111, 6.768, 12.258], [5.689, 4.797, 7.131], [0.503, 2.946, 16.545], [2.621, 10.382, 5.822], [6.006, 6.187, 7.903], [9.541, 4.578, 6.226], [8.461, 1.982, 6.731], [5.53, 6.004, 9.469], [5.855, 6.953, 11.836], [1.044, 5.52, 12.206], [9.264, 9.726, 7.005], [8.534, 9.547, 13.909], [1.435, 1.586, 16.531], [1.624, 3.633, 6.831], [10.004, 9.655, 10.666], [0.42, 9.325, 11.991], [5.227, 0.574, 5.57], [4.931, 4.349, 11.604], [0.638, 4.596, 5.967], [7.854, 1.852, 11.486], [5.017, 7.252, 7.182], [3.403, 6.458, 11.283], [5.425, 6.502, 15.51], [9.304, 4.631, 7.86], [4.519, 5.859, 5.033], [5.155, 7.275, 5.556], [0.322, 10.137, 7.05], [5.075, 7.738, 14.567], [4.099, 6.248, 16.467], [6.736, 7.377, 5.172], [5.561, 5.023, 18.231], [4.384, 8.617, 5.135], [4.37, 9.854, 7.681], [1.344, 8.065, 11.6], [9.763, 3.857, 10.257], [8.287, 2.135, 13.041], [8.979, 3.137, 5.709], [5.076, 2.732, 15.214], [10.008, 3.449, 8.744], [10.494, 5.808, 15.203], [5.766, 5.112, 14.65], [3.687, 2.876, 22.447], [1.928, 6.581, 19.745], [8.93, 1.466, 21.961], [3.689, 1.504, 23.921], [1.94, 3.994, 22.144], [2.397, 7.174, 13.793], [0.188, 2.88, 22.442], [3.562, 0.392, 13.955], [5.41, 1.362, 19.829], [8.429, 8.912, 15.348], [5.435, 1.466, 21.961], [3.685, 6.764, 23.892], [1.962, 3.034, 18.695], [8.98, 5.219, 18.056], [8.871, 10.331, 18.311], [1.942, 9.251, 22.133], [5.424, 6.393, 19.808], [1.148, 0.518, 17.731], [7.187, 4.325, 23.965], [0.274, 0.097, 20.032], [3.684, 4.322, 23.967], [0.19, 8.134, 22.413], [5.435, 5.472, 23.53], [8.936, 3.991, 22.15], [8.818, 7.864, 18.31], [3.693, 9.56, 23.951], [8.94, 0.21, 23.538], [0.119, 3.896, 18.503], [5.435, 3.992, 22.155], [0.189, 4.325, 23.96], [7.19, 8.131, 22.417], [7.254, 3.873, 18.424], [0.186, 6.764, 23.885], [5.433, 6.719, 21.939], [0.123, 2.634, 20.309], [8.959, 6.456, 19.821], [5.444, 9.249, 22.136], [1.939, 6.724, 21.934], [1.149, 1.018, 14.995], [7.26, 5.336, 19.98], [7.184, 1.506, 23.922], [0.191, 9.562, 23.951], [0.189, 1.505, 23.912], [0.115, 9.2, 18.434], [3.691, 8.132, 22.414], [7.184, 6.765, 23.893], [4.819, 0.957, 16.516], [3.72, 7.834, 20.307], [0.212, 5.351, 19.998], [5.438, 2.44, 18.045], [8.931, 6.721, 21.935], [7.194, 9.561, 23.956], [7.064, 2.654, 20.202], [3.588, 5.391, 19.712], [0.148, 7.91, 20.16], [1.939, 5.472, 23.523], [7.246, 7.868, 20.337], [7.184, 2.878, 22.448], [6.07, 0.109, 15.298], [7.208, 9.204, 18.797], [8.937, 5.472, 23.526], [5.639, 10.444, 18.206], [2.053, 8.148, 18.378], [5.442, 0.21, 23.54], [1.943, 1.468, 21.959], [8.986, 1.219, 19.854], [8.94, 9.249, 22.134], [1.943, 0.21, 23.537], [3.774, 2.524, 20.377], [1.919, 1.398, 19.857], [3.884, 9.055, 18.45], [6.832, 6.734, 16.3], [1.306, 0.082, 12.478], [7.374, 3.716, 16.35], [9.894, 5.679, 11.014], [8.464, 0.65, 13.714], [3.63, 4.148, 17.782], [5.606, 0.641, 12.424], [8.906, 6.948, 16.192], [2.401, 4.655, 15.173], [8.464, 6.497, 12.153], [8.957, 2.653, 18.438], [6.603, 0.36, 10.708], [4.564, 2.642, 12.93], [9.602, 3.021, 13.275], [1.657, 5.5, 17.862], [2.344, 2.443, 13.112], [0.273, 8.129, 16.591], [7.035, 2.998, 13.708], [5.549, 7.889, 18.445], [0.766, 3.944, 14.292], [1.978, 6.837, 15.889], [3.527, 0.139, 19.62], [5.181, 9.595, 13.992], [7.172, 0.116, 20.21]]}, "structure_after_r2SCAN": {"cell_angstrom": [10.5, 10.5, 29.0], "elements": "Si O Si Si Si O O Si O O Si O O O O O Si O Si O O O O Si O Si Si O O O O Si O O O Si Si Si O O O Si Si Si Si O Si O O O O O O Si O O Si O O O O O O O O O Si O O Si O O Hf Hf O O O O Hf O Hf O O O O O O O Hf O O O O Hf Hf O O O Hf Hf O O Hf Hf O O O Hf O O O O O O O Hf Hf O Hf O O O O O O O O Hf O Hf O Hf Hf O O Hf O Hf O Hf O Hf Hf O O O Sc O Ce O Ce O O O Ce Ce O O O O O O Ce Ce O Sc O", "tags": "00010100000110000111010101100011010000111011011010101100001101001110101121222121112211121121222212212221221122112221221111221112121121122122111111111111111111111111111", "positions_angstrom": [[4.517, 4.554, 6.024], [3.075, 4.313, 6.718], [4.161, 9.939, 6.041], [7.438, 7.579, 11.955], [8.043, 7.101, 6.107], [4.558, 0.635, 9.96], [4.951, 3.144, 5.368], [3.866, 0.668, 8.522], [1.1, 3.578, 8.384], [8.564, 9.489, 8.473], [5.426, 1.963, 6.385], [7.435, 8.783, 13.115], [10.069, 8.717, 13.174], [9.339, 2.092, 8.112], [1.422, 2.11, 6.277], [8.844, 5.83, 5.51], [1.598, 0.598, 6.858], [7.622, 8.519, 10.593], [2.454, 0.53, 13.271], [9.687, 7.141, 9.576], [9.036, 8.365, 6.169], [3.877, 1.764, 15.893], [6.899, 2.22, 6.95], [7.314, 3.645, 14.805], [2.257, 0.732, 8.336], [5.064, 5.912, 10.983], [9.055, 8.577, 9.754], [7.51, 6.721, 7.604], [4.508, 1.939, 7.739], [8.569, 0.456, 6.216], [4.726, 9.627, 16.157], [2.26, 6.667, 12.078], [5.689, 4.797, 7.131], [1.443, 2.808, 16.152], [2.621, 10.382, 5.822], [6.006, 6.187, 7.903], [9.541, 4.578, 6.226], [8.461, 1.982, 6.731], [5.665, 6.023, 9.469], [5.949, 6.98, 11.862], [1.253, 5.373, 12.14], [9.264, 9.726, 7.005], [8.786, 9.489, 13.906], [2.304, 1.391, 16.096], [1.624, 3.633, 6.831], [10.011, 9.557, 10.634], [0.475, 9.115, 11.863], [5.227, 0.574, 5.57], [5.156, 4.407, 11.567], [0.638, 4.596, 5.967], [8.35, 1.571, 11.216], [5.017, 7.252, 7.182], [3.522, 6.421, 11.077], [6.172, 6.25, 15.271], [9.304, 4.631, 7.86], [4.519, 5.859, 5.033], [5.155, 7.275, 5.556], [0.322, 10.137, 7.05], [5.38, 7.399, 14.514], [4.944, 5.766, 16.238], [6.736, 7.377, 5.172], [6.599, 4.942, 17.95], [4.384, 8.617, 5.135], [4.37, 9.854, 7.681], [1.274, 7.789, 11.371], [9.781, 3.901, 10.25], [8.854, 1.954, 12.73], [8.979, 3.137, 5.709], [5.975, 2.821, 15.247], [10.008, 3.449, 8.744], [11.399, 5.542, 15.081], [6.554, 5.002, 14.265], [4.696, 2.828, 22.05], [2.9, 6.5, 19.364], [9.939, 1.417, 21.565], [4.698, 1.455, 23.525], [2.948, 3.946, 21.748], [2.72, 7.256, 13.517], [1.197, 2.831, 22.046], [3.85, -0.221, 13.393], [6.446, 1.267, 19.478], [8.869, 8.986, 15.412], [6.444, 1.417, 21.564], [4.694, 6.715, 23.496], [2.931, 2.794, 18.192], [9.987, 5.13, 17.701], [9.887, 10.245, 17.924], [2.951, 9.202, 21.736], [6.466, 6.355, 19.444], [2.155, 0.345, 17.342], [8.196, 4.276, 23.569], [1.265, -0.002, 19.65], [4.693, 4.273, 23.57], [1.199, 8.086, 22.016], [6.444, 5.424, 23.134], [9.944, 3.943, 21.754], [9.786, 7.755, 17.899], [4.702, 9.512, 23.554], [9.949, 0.161, 23.142], [1.131, 3.803, 18.116], [6.444, 3.943, 21.758], [1.198, 4.276, 23.563], [8.199, 8.082, 22.021], [8.301, 3.81, 18.075], [1.195, 6.715, 23.488], [6.442, 6.67, 21.542], [1.137, 2.561, 19.905], [9.97, 6.373, 19.442], [6.453, 9.2, 21.739], [2.948, 6.675, 21.538], [1.703, 0.709, 14.723], [8.296, 5.259, 19.639], [8.193, 1.458, 23.526], [1.2, 9.513, 23.554], [1.198, 1.457, 23.516], [1.09, 9.094, 18.006], [4.7, 8.083, 22.018], [8.193, 6.716, 23.497], [5.765, 0.959, 16.247], [4.709, 7.814, 19.887], [1.22, 5.266, 19.642], [6.502, 2.356, 17.738], [9.94, 6.672, 21.539], [8.203, 9.512, 23.56], [8.102, 2.565, 19.835], [4.591, 5.359, 19.393], [1.163, 7.836, 19.733], [2.948, 5.424, 23.127], [8.225, 7.806, 19.913], [8.193, 2.829, 22.051], [6.656, 0.163, 14.785], [8.206, 9.128, 18.336], [9.946, 5.423, 23.129], [6.611, 10.345, 17.824], [3.049, 8.001, 17.896], [6.451, 0.161, 23.143], [2.952, 1.419, 21.563], [9.98, 1.133, 19.47], [9.948, 9.2, 21.737], [2.952, 0.161, 23.14], [4.799, 2.514, 19.922], [2.875, 1.266, 19.483], [4.861, 8.953, 18.073], [7.636, 6.636, 15.863], [1.465, -0.173, 12.207], [8.398, 3.778, 15.953], [10.024, 5.723, 10.955], [8.981, 0.528, 13.52], [4.688, 3.969, 17.668], [5.861, 1.221, 12.283], [9.766, 6.915, 15.774], [3.327, 4.418, 14.198], [8.585, 6.492, 12.114], [9.961, 2.55, 18.036], [6.613, 0.478, 10.641], [4.798, 3.02, 13.183], [10.222, 2.776, 12.925], [2.615, 5.338, 17.52], [2.731, 2.09, 12.801], [1.142, 8.028, 16.15], [7.705, 2.898, 13.402], [6.523, 7.798, 18.02], [1.336, 3.709, 13.953], [2.879, 6.636, 15.56], [4.525, 0.083, 19.198], [5.395, 9.336, 14.144], [8.178, 0.018, 19.787]]}, "run_times": ["melt and quench of 2 cells with the learned potential PET-MAD, 64 runs (167 atoms): 2,553 to 7,236 s each on 4 vCPUs (AMD EPYC, Intel Xeon).", "r²SCAN relaxation, 128 runs (167 atoms): 514 to 8,829 s each on 16 vCPUs (AMD EPYC, Intel Xeon).", "HSE06 single point, 4 runs (167 atoms): 463 to 1,348 s each on 16 vCPUs (AMD EPYC, Intel Xeon)."]}